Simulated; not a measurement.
{"material": "amorphous Si₁₄As₉Te₇₁S₆", "family": "selector and phase-change alloys", "design": {"base": "Te", "second": "S", "second_percent": 6, "third": "As", "third_percent": 9, "fourth": "Si", "fourth_percent": 14}, "nominal_atomic_percent": {"As": 9.0, "S": 6.0, "Si": 14.0, "Te": 71.0}, "method": "One cell of this glass, which learned potentials quenched from the melt and DFT then relaxed. One cell's values scatter about the glass's. The melts were cooled under a load, which was chosen to bring six trial glasses near their measured densities. So fast a quench leaves more disorder than a real glass has, and the composition may really crystallise or unmix. VASP then calculated the cells in r²SCAN+rVV10 at one k-point, without spin. A learned potential proposes how the ions follow a strain or a field, and directions in which it slides are pinned. That can leave one cell's modulus a fifth too high. The moduli are Voigt's averages, an upper bound. Neighbours are counted within 0.4 Å of the sum of their covalent radii but not across four-membered rings, and their means are over the atoms. The mean bond length averages each kind of bond's median. The formation energy is from the elements' crystals and molecules, with no correction. The electrons' responses are plain r²SCAN's. The spectrum is of independent electrons on a finer mesh, with the empty bands raised by HSE06's shift. Tauc's line is fitted where α is 100,000 to 400,000 per cm. The index is at 1550 nm, from that spectrum alone. The index leaves out the defects' absorption, below the Tauc gap or under 0.25 eV in r²SCAN. A nearly gapless cell's index can be a fifth from the others'.", "check_against_measurements": {"summary": "Against measurements on chalcogenide films and glasses, this method's mean error, and its root-mean-square error in a change, were: density 3% low and 4% (32 cases, and 1 with no value); Young's modulus 14% low and 20% (32 cases); index 7% high and 11% (18 cases); dielectric constant κ 4% high and 24% (8 cases, and 2 with no value); Tauc gap 22% low and 29% (27 cases). Over amorphous materials of all sorts, they were 1% high and 2% for 50 bond lengths, and 1% high and 13% for 53 coordination numbers. Between like materials the Tauc gap did no better than predicting no change. There were too few cases to judge dielectric constant κ. No formation energy or thermal conductivity was compared.", "properties": {"density": {"bar": "met", "least_change_taken_as_resolved": "10%"}, "Young's modulus": {"bar": "missed, with an error in a change of 20%, against a bar of 13% and 44% for predicting no change", "least_change_taken_as_resolved": "22%"}, "refractive index": {"bar": "missed, with an error in a change of 11%, against a bar of 3.5% and 22% for predicting no change", "least_change_taken_as_resolved": "13%"}, "mean bond length": {"bar": "missed, with an error in a change of 2.7% among films, against a bar of 2% and 22% for predicting no change", "least_change_taken_as_resolved": "4%"}, "mean coordination number": {"bar": "missed, with an error in a change of 13% (15% among films), against a bar of 10% and 69% for predicting no change", "least_change_taken_as_resolved": "17%"}}, "failed": {"Tauc gap, between like materials": "an error in a change of 29%, against a bar of 9% and 24% for predicting no change"}}, "atoms_in_the_cell": {"As": 8, "S": 6, "Si": 14, "Te": 70}, "density_g_per_cm3": 5.037, "youngs_modulus_gpa": 20.293, "mean_coordination": 2.469, "mean_bond_length_angstrom": 2.615, "formation_energy_ev_per_atom": 0.017, "refractive_index": 4.329, "tauc_gap_ev": 0.561, "bulk_modulus_gpa": 15.265, "shear_modulus_gpa": 7.937, "hse06_gap_between_levels_at_gamma_ev": 0.453, "failures": ["It gave no response to a field. Its gap in r²SCAN is under 0.25 eV, which is too narrow for a finite field."], "structure_from_the_learned_potential": {"cubic_cell_side_angstrom": 14.819, "positions_angstrom": {"As": [[11.23, 7.631, 3.207], [7.979, 2.211, 0.227], [2.042, 0.168, 13.206], [1.317, 3.548, 11.148], [6.926, 0.303, 6.443], [10.876, 4.499, 0.644], [6.965, 1.969, 12.728], [2.889, 7.328, 5.698]], "S": [[9.9, 9.73, 6.124], [13.164, 10.715, 4.933], [3.784, 13.705, 8.14], [12.957, 8.864, 7.604], [14.083, 13.752, 0.572], [1.241, 1.025, 2.106]], "Si": [[5.199, 14.439, 9.579], [7.273, 14.095, 8.564], [9.235, 7.719, 1.922], [14.809, 14.167, 2.56], [4.803, 14.056, 6.246], [3.481, 13.315, 3.472], [9.299, 11.722, 6.661], [11.868, 10.424, 6.616], [14.362, 9.296, 6.031], [13.194, 1.506, 5.65], [10.774, 3.125, 11.854], [0.446, 0.668, 0.114], [8.548, 0.362, 11.967], [1.201, 3.727, 13.516]], "Te": [[10.574, 5.977, 9.201], [4.916, 11.894, 4.97], [7.863, 7.109, 12.043], [11.639, 1.905, 2.154], [12.764, 13.563, 11.277], [10.736, 11.661, 11.521], [9.617, 9.413, 0.076], [8.186, 6.266, 5.684], [14.629, 0.7, 7.394], [8.504, 5.466, 1.109], [13.798, 4.918, 6.655], [12.187, 2.52, 9.83], [5.507, 8.355, 8.973], [5.786, 5.816, 13.736], [11.714, 5.191, 13.0], [10.832, 2.12, 6.383], [3.292, 2.358, 13.872], [1.69, 7.526, 7.983], [6.483, 3.806, 3.852], [3.571, 0.73, 4.647], [12.734, 10.237, 1.492], [4.963, 2.105, 9.914], [1.445, 11.73, 11.406], [6.573, 9.535, 12.133], [13.948, 10.65, 13.872], [9.091, 11.305, 2.517], [7.887, 14.717, 1.416], [1.503, 4.381, 7.828], [8.362, 4.735, 8.04], [5.066, 5.683, 9.541], [8.344, 3.858, 11.562], [1.168, 12.366, 3.788], [14.012, 3.54, 4.311], [7.722, 12.878, 12.473], [3.163, 4.697, 5.671], [12.643, 14.496, 3.871], [7.365, 8.519, 3.339], [10.717, 5.492, 4.66], [3.638, 9.159, 14.763], [9.216, 0.533, 9.526], [14.405, 12.3, 9.436], [0.18, 7.383, 11.914], [12.416, 9.384, 11.936], [6.714, 9.699, 0.065], [2.316, 9.075, 11.299], [7.42, 11.581, 8.349], [0.409, 8.928, 2.213], [5.459, 8.036, 6.293], [10.289, 13.277, 0.969], [2.415, 4.826, 2.354], [11.437, 12.658, 7.628], [0.746, 0.949, 11.03], [9.534, 1.911, 3.867], [2.437, 11.669, 0.002], [4.364, 13.318, 1.068], [13.887, 4.772, 10.378], [14.692, 7.326, 4.438], [8.793, 13.174, 4.711], [1.525, 5.934, 14.675], [10.675, 0.955, 13.232], [12.591, 6.347, 1.37], [13.876, 2.654, 14.332], [5.715, 2.279, 1.681], [3.504, 8.865, 2.696], [3.708, 6.015, 11.907], [1.702, 10.224, 6.903], [9.735, 8.439, 10.02], [4.977, 13.279, 11.82], [5.657, 2.534, 7.217], [4.843, 6.232, 2.859]]}}, "structure_relaxed_by_dft": {"cubic_cell_side_angstrom": 14.94, "positions_angstrom": {"As": [[11.399, 7.756, 3.121], [8.047, 2.375, 0.364], [2.236, 0.286, 13.388], [1.349, 3.476, 10.978], [7.019, 0.295, 6.637], [10.915, 4.592, 0.594], [6.994, 2.047, 12.961], [2.831, 7.452, 5.693]], "S": [[9.987, 9.908, 6.107], [13.309, 10.769, 5.096], [3.852, 13.73, 8.264], [12.945, 8.842, 7.687], [14.399, 13.849, 0.498], [1.254, 1.051, 2.16]], "Si": [[5.244, 14.396, 9.766], [7.324, 14.155, 8.734], [9.376, 7.882, 1.855], [0.059, 14.269, 2.524], [4.904, 14.134, 6.406], [3.519, 13.485, 3.592], [9.403, 11.877, 6.721], [11.948, 10.471, 6.728], [14.412, 9.271, 6.173], [13.133, 1.459, 5.618], [10.779, 3.187, 12.009], [0.565, 0.734, 0.124], [8.57, 0.366, 12.383], [1.225, 3.784, 13.344]], "Te": [[10.604, 6.137, 9.328], [4.924, 11.997, 5.048], [7.816, 7.253, 12.099], [11.855, 1.569, 2.089], [13.052, 13.673, 11.514], [10.917, 11.843, 12.142], [9.662, 9.632, 0.029], [8.361, 6.679, 5.704], [14.356, 0.654, 7.507], [8.551, 5.655, 1.103], [14.07, 4.721, 6.648], [12.146, 2.662, 9.905], [6.069, 8.167, 8.871], [5.717, 6.007, 13.62], [11.762, 5.243, 13.13], [10.69, 1.801, 6.281], [3.36, 2.557, 13.958], [1.681, 7.395, 8.165], [6.891, 3.803, 4.318], [3.685, 0.755, 4.821], [13.079, 10.37, 1.222], [4.997, 1.942, 10.156], [1.424, 11.695, 11.987], [6.522, 9.708, 12.166], [14.274, 9.832, 13.739], [9.059, 11.405, 2.584], [7.815, 0.166, 1.721], [1.725, 4.126, 7.532], [8.572, 4.866, 7.955], [5.495, 5.551, 9.437], [8.352, 3.902, 11.736], [1.19, 12.569, 3.938], [13.818, 3.466, 4.193], [7.714, 13.209, 13.489], [3.129, 4.837, 5.253], [12.749, 14.522, 3.788], [7.613, 8.704, 3.397], [10.74, 5.678, 4.658], [3.695, 9.237, 0.078], [9.289, 0.225, 9.938], [14.592, 12.088, 9.866], [0.568, 7.793, 11.069], [12.225, 9.491, 11.653], [6.726, 9.938, 14.916], [2.906, 9.189, 11.62], [7.474, 11.664, 8.349], [0.481, 9.032, 2.412], [5.403, 8.193, 6.224], [9.927, 13.478, 0.71], [1.86, 5.116, 1.825], [11.501, 12.623, 7.919], [0.912, 0.898, 11.12], [9.488, 2.556, 3.819], [2.399, 11.666, 0.301], [4.31, 13.472, 1.154], [13.967, 4.682, 10.371], [14.777, 7.293, 4.596], [8.828, 13.332, 4.768], [1.301, 6.168, 14.177], [10.796, 1.044, 13.424], [12.711, 6.378, 1.353], [14.143, 2.757, 14.46], [5.859, 2.708, 1.945], [3.531, 8.713, 2.974], [3.809, 6.116, 11.607], [1.6, 10.107, 7.239], [9.743, 8.685, 10.045], [5.024, 13.11, 11.879], [5.662, 2.456, 7.472], [4.353, 6.098, 2.353]]}}, "run_times": ["melt and quench on a learned NEP in LAMMPS, and an anneal on PET-MAD-S 1.6, 6 runs (97 to 102 atoms): 667 to 795 s each on 4 vCPUs (Intel Xeon).", "r²SCAN+rVV10 relaxation in VASP, 6 runs (97 to 102 atoms): 518 to 2,315 s each on 16 vCPUs (AMD EPYC, Intel Xeon).", "a step, with no result, 4 runs: 81 to 137 s each on 16 vCPUs (AMD EPYC, Intel Xeon).", "r²SCAN+rVV10 elastic constants in VASP, 6 runs (97 to 102 atoms): 1,099 to 2,087 s each on 16 vCPUs (AMD EPYC, Intel Xeon).", "HSE06 levels in VASP, 4 runs (97 to 102 atoms): 210 to 307 s each on 16 vCPUs (AMD EPYC, Intel Xeon).", "r²SCAN optical spectrum in VASP, 4 runs (97 to 102 atoms): 507 to 1,068 s each on 16 vCPUs (AMD EPYC, Intel Xeon)."]}